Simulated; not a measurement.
{"formula": "Cd4Te3Se", "space_group": "Pmm2", "property": "point defect", "of": {"defect": "Se vacancy"}, "method": {"name": "DD-RSH-CAM supercell at one k-point, with the atoms held where r²SCAN+rVV10 left them after a search in PBEsol, and corrected for its size", "program": "VASP 6.6.1, with our DFT code for the band gap and the permittivities, and pydefect 0.10.1 for the correction", "known_error": "Seven anion vacancies' levels were 0.2 eV from measured ones on average."}, "notes": ["Charges from +2 to 0 were calculated, in a supercell of 48 atoms whose images lie 11.1 Å apart. There, at one mean-value k-point, away from Γ, VASP relaxed seven defect structures with PBEsol, and then, with r²SCAN+rVV10, the best at each charge that the defect held. A relaxation stops, often at its first step in the second functional, once it is predicted to gain under 4 meV more in the first or 8 meV in the second, and that gain is counted. One that runs out of steps may have up to 50 meV left. The size correction (after Kumagai and Oba) uses a static permittivity of 10.4 to 10.5 by axis.", "The remaining notes are on the crystal's structure and ground state.", "Without spin–orbit coupling, a narrow gap in r²SCAN+rVV10 of a compound of Sb, Te, Hg or Tl can be too wide as well as too narrow.", "With spin–orbit coupling a gap in r²SCAN+rVV10 is usually too narrow, so it needn't be nearer the real one than the gap without."], "caution": "Some of these results are doubtful; see the notes after them.", "structure": {"cell": {"a": 4.538, "b": 9.084, "c": 6.394}, "sites": [["Cd", "1a", 0, 0, 0], ["Cd", "1b", 0, 0.5, 0.0353], ["Cd", "2h", 0.5, 0.2618, 0.5], ["Te", "1c", 0.5, 0, 0.2603], ["Te", "2g", 0, 0.2581, 0.7595], ["Se", "1d", 0.5, 0.5, 0.2581]], "relaxed_in": "r²SCAN+rVV10", "starting_structure": "a calculated one from the Materials Project"}, "values": {"host_band_gap_eV": 1.78, "stable_charges": [2, 0], "further_charges_may_be_stable": true, "transition_levels": [{"charges": "+2/0", "above_valence_band_eV": 1.03, "below_conduction_band_eV": 0.75}]}, "ground_state": {"method": "r²SCAN+rVV10", "program": "our DFT code", "energy_above_hull_meV_per_atom": 8, "magnetic_order": "none"}, "notes_on_the_results": {"notes": ["VASP then ran DD-RSH-CAM on three of the defect's structures and on the perfect cell, with the atoms held. Those are the states that were stable in r²SCAN or might become so, and the hybrid hasn't tested any other charge. The valence-band top is the perfect cell's highest level, moved by r²SCAN's step from its k-point to the true top, and the gap of 1.8 eV is DD-RSH-CAM's by our DFT code. These values leave out spin–orbit coupling, which narrows the ground state's gap by 0.21 eV. DD-RSH-CAM's share of exact exchange falls from 100% at short range to 14% at long range, which is the inverse of the crystal's electronic permittivity, and is half way between at 0.4 Å.", "As the Fermi level rises through the gap, the defect's charge goes from +2 to 0. (+2/0) lies 1.03 eV above the valence-band top and 0.75 eV below the conduction-band bottom. It takes more than one electron at once (negative U), and there the charge +1 lies 0.47 eV higher. No negative state was found to be stable in the gap.", "Counting from the valence-band top, the study from r²SCAN+rVV10's energies, in HSE06's gap of 1.4 eV, has (+2/0) at 0.64 eV. That puts (+2/0) 0.76 eV below HSE06's conduction-band bottom.", "At a charge of +2, its 4 nearest Cd (at first 2.67 Å away) move about 0.75 Å outwards. At a charge of 0, its 4 nearest Cd (at first 2.67 Å away) move by up to 0.7 Å outwards and 0.9 Å inwards.", "No run was made at a negative charge, since the search stops where PBEsol shows no level of the defect's own for more electrons, so such a state isn't ruled out."]}, "run_times": {"this_property": ["Our DFT code, r²SCAN DFPT permittivity and Born charges with their ground state (8 atoms, 96 k-points, 576-point k-mesh for the density and further k-points of its own for the field's response): 66 s on 16 vCPUs (AMD EPYC).", "Our DFT code, RPA@r²SCAN dielectric matrix at one q-point with its ground state (8 atoms, 2 k-points, 1,100 empty bands, 150 eV screening cutoff): 11 s on 16 vCPUs (AMD EPYC).", "Our DFT code, DD-RSH-CAM single point (8 atoms, 72 k-points): 2.3 min on 16 vCPUs (Intel Xeon).", "Our DFT code, DD-RSH-CAM's screened stand-in single point with band energies (8 atoms, 72 k-points, bands at 1 k-point): 98 s on 16 vCPUs (AMD EPYC).", "Our DFT code, r²SCAN single point, 2 runs (8 atoms): 12 s (36 k-points) and 19 s (140 k-points) on 4 vCPUs.", "Our DFT code, r²SCAN single point with band energies, 3 runs (8 atoms): from 8 s (36 k-points, bands at 4 k-points) to 22 s (36 k-points, bands at 78 k-points) on 4 vCPUs, summing to 50 s.", "Our DFT code, HSE06 single point with band energies (8 atoms, 72 k-points, bands at 1 k-point): 98 s on 16 vCPUs (AMD EPYC).", "Our DFT code, r²SCAN DFPT Γ-point phonons, permittivity and Born charges with their ground state (8 atoms, 96 k-points, 350-point k-mesh for the density and further k-points of its own for the field's response): 18 min on 4 vCPUs (Intel Xeon 6975P-C).", "pydefect, finite-size charge corrections, 8 runs: 1 to 4 s each on 4 vCPUs, summing to 20 s.", "Its runs, timed or not, include those on the perfect crystal, and the semilocal search for the defect's structures."]}}